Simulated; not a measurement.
{"film": "amorphous In–Ga–Zn oxide (In:Ga:Zn = 1:1:2)", "defect": "one added H", "method": "Plane-wave PAW DFT in VASP 6.6.1, with the potentials In_d, Ga_d_GW, Zn, O and H, at 450 eV, in a periodic amorphous cell of about 72 metal atoms, made self-consistent at the one k-point (¼, ¼, ¼). Each run begins with a rough one in PBEsol, which in a charged cell gives a BRMIX warning, as it starts from neutral atoms. Every run is a single point at a structure that r²SCAN relaxed in our DFT code, in a cell that a learned potential had quenched. A defect's structure is a minimum from a search about one site. It needn't be the lowest there, nor its charge the stable one. The cell has one defect for about 100 O, and a uniform background cancels any charge. Its O are matched to the perfect film's by the least movement, which also names any vacant site, and a distance from the defect is from the nearest of that site and its H. r²SCAN and LAK are meta-GGAs, and HSE06 is a screened hybrid. A shift is a core electron's binding energy, as XPS sees it, less its element's mean in the perfect cell. An initial-state shift has no hole, and is that of the depth of r²SCAN's 1s level, for the metals too. A shift with the hole comes from the cost in total energy of taking an electron from one atom's O 1s, In 3d, Ga 2p or Zn 2p shell and out of the cell, while the valence electrons relax, without spin, and the atoms and the other core electrons are held. That cost less the 1s level's depth is set against its mean over eight O, or two atoms of that metal, drawn at random from the perfect cell, and the difference is added to the initial-state shift. A defect's cell is aligned with the perfect one on the levels of the half of the atoms that lie furthest from the defect. The atoms described are any hydroxyl's O, the nearest metal to any H on metal and, where electrons are trapped, the nearby metal or pair of metals whose spheres gain most s electrons in r²SCAN. Beside an H, those must also match the metals that hold the electrons in our DFT code. If that leaves no O or no metal, the most changed one is added, which is that within 4 Å whose 1s level the defect moves most, up or down. In, Ga and Zn count as bonded to O within 2.65, 2.35 and 2.5 Å, and to H within 2.45, 2.2 and 2.25, and H to O within 1.3.", "film's_making": "The film is modelled by 8 cubic, periodic and stoichiometric cells of 162 atoms, with no surface and no hydrogen of their own. A learned potential cooled each from a melt, at 30 K/ps from 1,900 to 700 K, at no pressure. Most compositions were cooled more slowly, but those like this one then tend to crystallise. r²SCAN relaxed the cells to zero pressure, though a cube keeps a shear stress of about 1 GPa, and aged them: it put a vacancy (neutral, and +2) or a proton at each O, or a hydride beside each metal atom, relaxed, undid that and relaxed again, and kept any form that was over 0.04 eV lower with no O–O or metal–metal bond. A wider search can still find lower ones. A sputtered or ALD film isn't made so, and its structure may differ.", "known_errors": "An initial-state shift can have the wrong sign beside a defect: in our first 450 or so defects, r²SCAN's hole added 0.4 to 1.0 eV at a hydroxyl, and took 0.3 to 1.0 eV from a metal with trapped electrons, 0.2 ± 0.1 from a hydride's metal and 0.1 ± 0.2 from an O beside a vacancy. Beside a charged defect that was alone, with no free carriers, the shifts would be roughly 0.2 eV higher for each positive charge and lower for each negative one, which can be 100% of them, and that isn't added. The few drawn atoms leave the zero of the shifts with a hole unsure by about 0.04 eV, or 8% of a shift of 0.5 eV. In five defects' cells, a cutoff of 600 eV or four k-points moved r²SCAN's shifts by at most 0.01 eV, or 2% of their mean size. Between gases, such shifts were within about 5% of those of PySCF with all electrons, though each metal had only two or three gases. No larger cell was tried, and no second code has repeated a film.", "lab_check": "Against hydroxyls' measured O 1s shifts in eight crystalline hydroxides and oxyhydroxides, r²SCAN's were 14% (0.16 eV) off on average, mostly too small, which passes our bar of 25%. LAK's and HSE06's were 12% off. In amorphous InGaZnO₄, ZnGa₂O₄ and ZnAl₂O₄, seven separations of O 1s from a metal's line, less the same in that metal's own oxide, were 92% (0.23 eV) off in r²SCAN, which misses that bar, though the sources themselves scatter by 0.1 to 0.3 eV. The shifts of metal–metal bonds in GaSe and InSe had the right sign and were 33% too small, but are too few for a test. No shift at a vacancy or a hydride was checked.", "series": "XPS shifts: added H atoms in amorphous In–Ga–Zn oxide (In:Ga:Zn = 1:1:2)", "cell": {"name": "cell 6, site 120", "atoms_with_no_defect": "In18 Ga18 Zn36 O90", "side_Å": 12.8, "film's_density_g/cm³": 5.67}, "charge": "−1", "hydrogen_is": "H on metal", "atoms_within_4_Å_of_the_defect_or_described_below,_by_their_numbers_in_this_cell,_xyz_in_Å": "H 162: 0.00 0.00 0.00; Zn 66: -1.53 0.70 -0.11; In 10: 1.87 0.25 0.81; Zn 54: -0.57 -1.84 1.32; O 146: 0.69 -0.66 2.32; O 85: 2.20 0.42 -1.24; O 159: -0.45 2.18 -1.32; Ga 18: 0.79 1.09 -2.23; O 103: -0.71 -2.50 -0.71; O 76: -2.29 -1.00 1.06; O 145: 1.09 2.25 1.55; O 113: -1.77 1.73 1.62; O 160: -0.35 -0.12 -3.05; In 7: -0.27 1.12 2.94; O 120: -2.79 -0.14 -1.54; O 129: 2.56 -1.97 0.32; Zn 45: -2.68 -1.95 -0.60; Zn 69: -0.10 -2.12 -2.65; Zn 40: 2.73 -1.46 -1.56; Zn 59: 0.14 3.51 0.04; Ga 28: -2.12 0.40 -3.20", "about_this_form": ["This form came from a search for H on metal, which usually isn't the lowest at this charge: in r²SCAN a hydroxyl beside a metal–metal bond is often lower."], "atoms": [{"line": "O 1s of atom 159", "is": "the most changed O within 4 Å", "neighbours_(and_how_many_O_each_metal_has)": "Ga at 1.88 Å (4 O), Zn at 1.99 Å (5 O), Zn at 2.18 Å (4 O), In at 2.23 Å (6 O)", "from_the_defect_Å": 2.59, "in_the_perfect_film": "Ga at 1.88 Å (4 O), Zn at 2.02 Å (5 O), Zn at 2.07 Å (5 O), In at 2.31 Å (6 O)", "moved_from_there_Å": 0.18, "initial-state_shift_in_r²SCAN_eV": 0.04, "of_which_the_change_from_the_perfect_film_eV": -0.41, "shift_with_the_hole_eV": {"r²SCAN": 0.04, "LAK": 0.04, "HSE06": 0.02}}, {"line": "Zn 2p of atom 66", "is": "the nearest metal to an H on metal", "neighbours": "O at 2.03, 2.08, 2.18 and 2.20 Å; H at 1.68 Å; nearest metal Zn at 2.94 Å", "from_the_defect_Å": 1.68, "in_the_perfect_film": "O at 2.05, 2.06, 2.07, 2.09 and 2.10 Å; nearest metal In at 2.94 Å", "moved_from_there_Å": 0.45, "initial-state_shift_in_r²SCAN_eV": -0.04, "of_which_the_change_from_the_perfect_film_eV": -0.02, "shift_with_the_hole_eV": {"r²SCAN": -0.24, "LAK": -0.19, "HSE06": -0.3}}], "other_atoms_within_4_Å": {"columns": "the atom (and its neighbours), its distance from the defect in Å, its initial-state shift in r²SCAN, and the change in that from the perfect film, in eV", "rows": ["In 10 (5 O and 1 H, was 5 O) 2.05 -0.14 -0.28", "Zn 54 (4 O) 2.34 0.12 -0.17", "O 146 (In2Zn2) 2.50 -0.16 -0.35", "O 85 (InGaZn) 2.56 -0.29 -0.34", "Ga 18 (4 O) 2.60 -0.15 -0.13", "O 103 (Zn4) 2.70 -0.17 -0.17", "O 76 (InZn3) 2.71 -0.76 -0.40", "O 145 (In2GaZn) 2.94 -0.09 -0.19", "O 113 (In2Zn2) 2.96 -0.32 0.00", "O 160 (Ga2Zn) 3.07 0.06 -0.12", "In 7 (5 O) 3.16 -0.28 -0.04", "O 120 (GaZn3) 3.19 -0.16 -0.07", "O 129 (In2Zn2) 3.25 -0.44 -0.03", "Zn 45 (5 O) 3.37 -0.34 -0.06", "Zn 69 (4 O) 3.39 -0.17 -0.03", "Zn 40 (4 O) 3.47 -0.57 -0.05", "Zn 59 (5 O) 3.52 0.00 -0.09", "Ga 28 (4 O) 3.86 -0.06 -0.01"]}, "initial-state_shifts_in_r²SCAN_of_the_cell's_90_O": {"mean_change_from_the_perfect_film_of_the_10_within_4_Å_eV": -0.21, "greatest_eV": {"here": 1.37, "at_the_same_sites_in_the_perfect_film": 1.36}, "number_over_+0.8_eV": {"here": 3, "at_the_same_sites_in_the_perfect_film": 3}}, "rough_addition_to_the_shifts_beside_the_defect_if_it_were_alone,_with_no_background_or_free_carriers,_as_a_point_charge_in_the_film's_calculated_static_permittivity_eV": -0.23, "mean_seconds_for_one_hole_on_16_vCPUs,_with_the_last_two_starting_from_r²SCAN's_orbitals": {"the start in PBEsol": 244, "r²SCAN": 372, "LAK": 364, "HSE06": 2474}, "run_times": ["r²SCAN ground state, with core levels and field gradients, in VASP, 2 runs (162 to 163 atoms): 565 to 575 s each on 16 vCPUs (AMD EPYC, Intel Xeon).", "single points with a core hole in r²SCAN, then LAK, then HSE06, in VASP, 2 runs (163 atoms): 3,364 to 3,550 s each on 16 vCPUs (AMD EPYC, Intel Xeon).", "LAK ground state, with core levels and field gradients, in VASP (163 atoms): 631 s on 16 vCPUs (Intel Xeon).", "HSE06 ground state, with core levels and field gradients, in VASP (163 atoms): 3,187 s on 16 vCPUs (AMD EPYC)."]}